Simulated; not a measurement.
{"series": "On SrF₂(111), a compound of Al hands one CH₃ to one Sr atom, and leaves with one of the surface's halogen atoms", "what_changes": "the ligands that stay", "about": "These values are gathered from the members' own records, and the series may have further members that aren't given here. A pair of members is compared in the methods that have both. The methods disagree on it if two put it in opposite orders, each by more than any stated margin, and it's otherwise too close to tell if one is within that margin. Signs are counted likewise. A percentage is null where the mean size is within the margin. Agreement between methods doesn't show that they're right.", "quantities": [{"quantity": "the largest rise on the whole way from the reactants to the products, any desorption included, in eV", "methods_and_checks": ["A model of a step in thermal atomic layer etching. Materials and reagents are varied systematically, so this pair needn't be a known or workable etch. A star marks what is bound to the surface. Each gas is the one written molecule, though some would condense or form dimers, as those of Al and Ga do strongly. Plane-wave PAW DFT on slabs in the DFT code, with no zero-point terms. A learned potential proposed the structures, r²SCAN+rVV10 converged them, and any other method is a single point on those. This sort missed our check against the temperatures at which chlorosilanes begin to exchange Cl for F on fluoride powders, which tests only an order. Over 14 cases, the path's highest point over the free reagent in r²SCAN+rVV10 put 16 of 22 like pairs (73%) in the measured order, where the mark was 75% and chance gives 50%. No other reagent or sort of surface was tested. Si(CH₃)₄, which doesn't react, lay above SiCl₄ on 5 of the 5 fluorides that have both values, where the mark was 5 of 6. No single step's measured barrier was found. RPBE has no dispersion term, so can put a state that dispersion binds, as it does a large adsorbed molecule, far too high. The methods' agreement is therefore also counted without it. A search with twice the effort and another seed led DFT to a highest saddle or a product over 0.1 eV lower in 8 of 28 repeated cases (by up to 1.19 eV), and to another sort of outcome in 3. On bare oxides alone, it found a lower one in 4 of 7. "], "members": [{"member": "Al(CH₃)₃", "note": "F* + Al(CH₃)₃ → CH₃* + AlF(CH₃)₂. Al goes to a bridging F that isn't bonded to that Sr atom. Once the gas had left, the ligand moved to another atom. The path was followed only to where the leaving halogen is still bonded to the surface, so a saddle may follow, and the rise may be larger. No saddle was found on its path. Its own record lists a doubt.", "r²SCAN+rVV10": 2.86, "HSE06-D3(BJ)": 2.89, "rev-vdW-DF2": 2.52, "RPBE": 1.67, "ωB97M-V": 2.75}, {"member": "AlCl(CH₃)₂", "note": "F* + AlCl(CH₃)₂ → CH₃* + AlFCl(CH₃). Al goes to a bridging F of the same Sr atom. The Al–F bond is already made at the path's start, and its forming may have a barrier. In r²SCAN+rVV10 this path's own products lie 0.7 eV above the saddle.", "r²SCAN+rVV10": 3.23, "HSE06-D3(BJ)": 3.29, "rev-vdW-DF2": 2.9, "RPBE": 2.35, "ωB97M-V": 3.13}], "agreement": {"margin": 0.03, "all methods but RPBE": {"on_each_member's_sign": {"agree": 2, "disagree": 0}, "on_each_pair's_order": {"agree": 1, "disagree": 0}}, "all methods": {"on_each_member's_sign": {"agree": 2, "disagree": 0}, "on_each_pair's_order": {"agree": 1, "disagree": 0}}, "HSE06-D3(BJ) against r²SCAN+rVV10": {"on_each_member's_sign": {"agree": 2, "disagree": 0}, "on_each_pair's_order": {"agree": 1, "disagree": 0}, "mean_difference": 0.045, "mean_absolute_difference_as_percent_of_the_mean_size": 1.5, "mean_absolute_difference_in_changes_between_members_as_percent_of_their_mean_size": 8.1}, "rev-vdW-DF2 against r²SCAN+rVV10": {"on_each_member's_sign": {"agree": 2, "disagree": 0}, "on_each_pair's_order": {"agree": 1, "disagree": 0}, "mean_difference": -0.335, "mean_absolute_difference_as_percent_of_the_mean_size": 11.0, "mean_absolute_difference_in_changes_between_members_as_percent_of_their_mean_size": 2.7}, "ωB97M-V against r²SCAN+rVV10": {"on_each_member's_sign": {"agree": 2, "disagree": 0}, "on_each_pair's_order": {"agree": 1, "disagree": 0}, "mean_difference": -0.105, "mean_absolute_difference_as_percent_of_the_mean_size": 3.4, "mean_absolute_difference_in_changes_between_members_as_percent_of_their_mean_size": 2.7}, "RPBE against r²SCAN+rVV10": {"on_each_member's_sign": {"agree": 2, "disagree": 0}, "on_each_pair's_order": {"agree": 1, "disagree": 0}, "mean_difference": -1.03, "mean_absolute_difference_as_percent_of_the_mean_size": 34.0, "mean_absolute_difference_in_changes_between_members_as_percent_of_their_mean_size": 83.8}}}, {"quantity": "the adsorption energy, in eV", "methods_and_checks": ["A model of a step in thermal atomic layer etching. Materials and reagents are varied systematically, so this pair needn't be a known or workable etch. A star marks what is bound to the surface. Each gas is the one written molecule, though some would condense or form dimers, as those of Al and Ga do strongly. Plane-wave PAW DFT on slabs in the DFT code, with no zero-point terms. A learned potential proposed the structures, r²SCAN+rVV10 converged them, and any other method is a single point on those. This sort missed our check against the temperatures at which chlorosilanes begin to exchange Cl for F on fluoride powders, which tests only an order. Over 14 cases, the path's highest point over the free reagent in r²SCAN+rVV10 put 16 of 22 like pairs (73%) in the measured order, where the mark was 75% and chance gives 50%. No other reagent or sort of surface was tested. Si(CH₃)₄, which doesn't react, lay above SiCl₄ on 5 of the 5 fluorides that have both values, where the mark was 5 of 6. No single step's measured barrier was found. RPBE has no dispersion term, so can put a state that dispersion binds, as it does a large adsorbed molecule, far too high. The methods' agreement is therefore also counted without it. A search with twice the effort and another seed led DFT to a highest saddle or a product over 0.1 eV lower in 8 of 28 repeated cases (by up to 1.19 eV), and to another sort of outcome in 3. On bare oxides alone, it found a lower one in 4 of 7. "], "members": [{"member": "Al(CH₃)₃", "note": "F* + Al(CH₃)₃ → CH₃* + AlF(CH₃)₂. The gas is bound as an adduct, by its Al to the surface's F. Once the gas had left, the ligand moved to another atom. Its own record lists a doubt.", "r²SCAN+rVV10": -1.82, "HSE06-D3(BJ)": -1.88, "rev-vdW-DF2": -1.47, "RPBE": -0.51, "ωB97M-V": -1.73}, {"member": "AlCl(CH₃)₂", "note": "F* + AlCl(CH₃)₂ → CH₃* + AlFCl(CH₃). The gas is bound as an adduct, by its Al to the surface's F.", "r²SCAN+rVV10": -2.03, "HSE06-D3(BJ)": -2.11, "rev-vdW-DF2": -1.69, "RPBE": -0.79, "ωB97M-V": -1.95}], "agreement": {"margin": 0.03, "all methods but RPBE": {"on_each_member's_sign": {"agree": 2, "disagree": 0}, "on_each_pair's_order": {"agree": 1, "disagree": 0}}, "all methods": {"on_each_member's_sign": {"agree": 2, "disagree": 0}, "on_each_pair's_order": {"agree": 1, "disagree": 0}}, "HSE06-D3(BJ) against r²SCAN+rVV10": {"on_each_member's_sign": {"agree": 2, "disagree": 0}, "on_each_pair's_order": {"agree": 1, "disagree": 0}, "mean_difference": -0.07, "mean_absolute_difference_as_percent_of_the_mean_size": 3.6, "mean_absolute_difference_in_changes_between_members_as_percent_of_their_mean_size": 9.5}, "rev-vdW-DF2 against r²SCAN+rVV10": {"on_each_member's_sign": {"agree": 2, "disagree": 0}, "on_each_pair's_order": {"agree": 1, "disagree": 0}, "mean_difference": 0.345, "mean_absolute_difference_as_percent_of_the_mean_size": 17.9, "mean_absolute_difference_in_changes_between_members_as_percent_of_their_mean_size": 4.8}, "ωB97M-V against r²SCAN+rVV10": {"on_each_member's_sign": {"agree": 2, "disagree": 0}, "on_each_pair's_order": {"agree": 1, "disagree": 0}, "mean_difference": 0.085, "mean_absolute_difference_as_percent_of_the_mean_size": 4.4, "mean_absolute_difference_in_changes_between_members_as_percent_of_their_mean_size": 4.8}, "RPBE against r²SCAN+rVV10": {"on_each_member's_sign": {"agree": 2, "disagree": 0}, "on_each_pair's_order": {"agree": 1, "disagree": 0}, "mean_difference": 1.27, "mean_absolute_difference_as_percent_of_the_mean_size": 66.2, "mean_absolute_difference_in_changes_between_members_as_percent_of_their_mean_size": 33.3}}}, {"quantity": "the reaction energy, in eV", "methods_and_checks": ["A model of a step in thermal atomic layer etching. Materials and reagents are varied systematically, so this pair needn't be a known or workable etch. A star marks what is bound to the surface. Each gas is the one written molecule, though some would condense or form dimers, as those of Al and Ga do strongly. Plane-wave PAW DFT on slabs in the DFT code, with no zero-point terms. A learned potential proposed the structures, r²SCAN+rVV10 converged them, and any other method is a single point on those. This sort missed our check against the temperatures at which chlorosilanes begin to exchange Cl for F on fluoride powders, which tests only an order. Over 14 cases, the path's highest point over the free reagent in r²SCAN+rVV10 put 16 of 22 like pairs (73%) in the measured order, where the mark was 75% and chance gives 50%. No other reagent or sort of surface was tested. Si(CH₃)₄, which doesn't react, lay above SiCl₄ on 5 of the 5 fluorides that have both values, where the mark was 5 of 6. No single step's measured barrier was found. RPBE has no dispersion term, so can put a state that dispersion binds, as it does a large adsorbed molecule, far too high. The methods' agreement is therefore also counted without it. A search with twice the effort and another seed led DFT to a highest saddle or a product over 0.1 eV lower in 8 of 28 repeated cases (by up to 1.19 eV), and to another sort of outcome in 3. On bare oxides alone, it found a lower one in 4 of 7. "], "members": [{"member": "Al(CH₃)₃", "note": "F* + Al(CH₃)₃ → CH₃* + AlF(CH₃)₂. Once the gas had left, the ligand moved to another atom. Its own record lists a doubt.", "r²SCAN+rVV10": 1.03, "HSE06-D3(BJ)": 1.02, "rev-vdW-DF2": 1.05, "RPBE": 1.16, "ωB97M-V": 1.02}, {"member": "AlCl(CH₃)₂", "note": "F* + AlCl(CH₃)₂ → CH₃* + AlFCl(CH₃).", "r²SCAN+rVV10": 1.19, "HSE06-D3(BJ)": 1.18, "rev-vdW-DF2": 1.22, "RPBE": 1.33, "ωB97M-V": 1.18}], "agreement": {"margin": 0.03, "all methods but RPBE": {"on_each_member's_sign": {"agree": 2, "disagree": 0}, "on_each_pair's_order": {"agree": 1, "disagree": 0}}, "all methods": {"on_each_member's_sign": {"agree": 2, "disagree": 0}, "on_each_pair's_order": {"agree": 1, "disagree": 0}}, "HSE06-D3(BJ) against r²SCAN+rVV10": {"on_each_member's_sign": {"agree": 2, "disagree": 0}, "on_each_pair's_order": {"agree": 1, "disagree": 0}, "mean_difference": -0.01, "mean_absolute_difference_as_percent_of_the_mean_size": 0.9, "mean_absolute_difference_in_changes_between_members_as_percent_of_their_mean_size": 0.0}, "rev-vdW-DF2 against r²SCAN+rVV10": {"on_each_member's_sign": {"agree": 2, "disagree": 0}, "on_each_pair's_order": {"agree": 1, "disagree": 0}, "mean_difference": 0.025, "mean_absolute_difference_as_percent_of_the_mean_size": 2.3, "mean_absolute_difference_in_changes_between_members_as_percent_of_their_mean_size": 6.3}, "ωB97M-V against r²SCAN+rVV10": {"on_each_member's_sign": {"agree": 2, "disagree": 0}, "on_each_pair's_order": {"agree": 1, "disagree": 0}, "mean_difference": -0.01, "mean_absolute_difference_as_percent_of_the_mean_size": 0.9, "mean_absolute_difference_in_changes_between_members_as_percent_of_their_mean_size": 0.0}, "RPBE against r²SCAN+rVV10": {"on_each_member's_sign": {"agree": 2, "disagree": 0}, "on_each_pair's_order": {"agree": 1, "disagree": 0}, "mean_difference": 0.135, "mean_absolute_difference_as_percent_of_the_mean_size": 12.2, "mean_absolute_difference_in_changes_between_members_as_percent_of_their_mean_size": 6.3}}}]}